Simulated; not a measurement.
{"formula": "SrMn2CrF8", "space_group": "Cmmm", "property": "effective masses", "method": {"name": "r²SCAN+U without spin–orbit coupling or phonons, as the bare bands' conductivity masses, averaged over each edge's carriers at 300 K", "program": "The DFT code and BoltzTraP2 26.3.1"}, "notes": ["A carrier's mass is the harmonic mean over directions.", "The distance to the next band is the least at one k-point, among the states within 0.1 eV of the edge.", "The moments are held in their order, which a real crystal may have lost at 300 K. Another order, even of nearly the same energy, can halve or double a heavy mass.", "Values are capped at 50 mₑ. A heavier mass is only rough, and the interpolation's noise can make it far too light.", "These masses can depend strongly on the U, and with the same U two codes differed by a quarter in one of our tests. Real carriers in such a crystal may hop as small polarons, which are left out.", "The remaining notes are on the crystal's structure and ground state.", "In our tests on five chlorides and bromides, the gap in r²SCAN with a U was up to 1.5 eV too narrow. We have tested no fluoride, whose gap may be several eV too narrow.", "r²SCAN+U can choose the wrong magnetic order, or give one to a crystal that really has none."], "caution": "Some of these results are doubtful; see the notes after them.", "structure": {"cell": {"a": 7.025, "b": 7.389, "c": 6.79}, "sites": [["Sr", "2a", 0, 0, 0], ["Mn", "4l", 0, 0.5, 0.2631], ["Cr", "2d", 0, 0, 0.5], ["F", "4i", 0, 0.327, 0], ["F", "4j", 0, 0.3159, 0.5], ["F", "8o", 0.1983, 0, 0.2843]], "relaxed_in": "r²SCAN+U (U = 1.7 eV on Mn and 1 eV on Cr)", "starting_structure": "a calculated one from the Alexandria database"}, "values": {"electron_mass_mₑ": 0.64, "electron_masses_by_direction_mₑ": {"along a": 0.62, "along b": 0.64, "along c": 0.65}, "electron_density_of_states_mass_mₑ": 0.61, "effective_density_of_conduction_states_at_300_K_per_cm3": 1.2e+19, "distance_to_the_next_conduction_band_of_its_spin_eV": 0.2, "hole_mass_mₑ": 5.8, "hole_masses_by_direction_mₑ": {"along b": 1.9, "along a": "over 50", "along c": "over 50"}, "hole_density_of_states_mass_mₑ": 11, "effective_density_of_valence_states_at_300_K_per_cm3": 9.7e+20, "distance_to_the_next_valence_band_of_its_spin_eV": 1.11}, "ground_state": {"method": "r²SCAN+U", "program": "dft", "energy_above_hull_meV_per_atom": 78, "magnetic_order": "antiferromagnetic"}, "notes_on_the_results": {"notes": ["Holes: 1.95 mₑ along b, 130 along a and over 100000 along c, with a harmonic mean of 5.76. Their density-of-states mass, with all bands and valleys, is 11.5 mₑ. At the edge's own wavevector, the next band of its spin lies 1.21 eV lower. Among the states within 0.1 eV of the edge, that vertical distance falls to about 1.11 eV.", "The gap of these bands, 1.79 eV, is well under HSE06's, 3.18, but HSE06 can overstate the gaps of such compounds, so either may be the nearer.", "The magnetic cell is twice as large as the crystal's primitive cell. That folds the bands, so the next band can be the same one, brought from another wavevector."], "on_the_method": {"known_error": "We have no test on magnets or on bands as narrow as its holes', whose masses depend strongly on the functional and the U, and whose real carriers often hop as small polarons."}}, "run_times": {"this_property": ["r²SCAN+U single point with band energies, 7 runs (24 atoms, 128 k-points, spin-polarised): from 17 s (bands at 9 k-points) to 2.1 min (bands at 320 k-points) on 16 vCPUs (AMD EPYC), summing to 6.5 min.", "BoltzTraP2, band interpolation and Boltzmann transport (24 atoms, 8 bands, 362 irreducible k-points): 9 s on 4 vCPUs (AMD EPYC).", "Together these used 1.7 vCPU-hours."]}}